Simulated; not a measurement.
{"formula": "IrPd5", "space_group": "P-6m2", "property": "Mössbauer parameters", "of": {"nucleus": "193Ir"}, "method": {"name": "r²SCAN", "program": "our DFT code", "known_error": "In our tests its isomer shifts missed 7 measured ones by 0.12 mm/s on average, of a range of 2.5, but none was in an alloy."}, "notes": ["The parameters are for atoms at rest. They are calculated with harder PAW data than usual. Velocities are for the γ ray of 73 keV. The splitting has the sign of eQVzz, for the ground level's tabulated quadrupole moment Q of +751 mb (Stone, IAEA, INDC(NDS)-0833, 2021).", "The hyperfine field rests on the calculated magnetic order, leaves out its orbital and dipolar parts, which can be as large, and isn't given as a value. It has hardly been tested at this nucleus, and may be several times off.", "The isomer shift is against Ir metal, from the density at the nucleus by a straight line that is fitted to the measured shifts of 7 sites. So few sites make the known error itself unsure, and five of them are complex ions, which we calculated in salts of our own choice. We have compared this nucleus's splitting with measurement in only one oxide, where they agreed.", "Spin–orbit coupling is left out, which can move the gradients at and beside Ir. In our tests it moved some heavy elements' by next to nothing, and Bi's in Bi₂Se₃ by over half.", "The gradients are those of the magnetic state, whose order, uneven filling of the orbitals or slight distortion can give a site a gradient or an asymmetry that the structure's symmetry forbids.", "In our repeats, our DFT code's and VASP's largest splittings of this nucleus differed by over a quarter in 8 of 34 crystals.", "The remaining notes are on the crystal's structure and ground state.", "The magnetic orders were compared without spin–orbit coupling, which is strong on Ir, and can change which is lowest.", "r²SCAN can give a metal moments that are too large, or that the real one lacks, and can choose the wrong order."], "values": {"sites": {"Ir": {"isomer_shift_mm_per_s": 0.03, "contact_hyperfine_field_T": null}}}, "structure": {"cell": {"a": 2.742, "c": 13.701}, "sites": [["Ir", "1a", 0, 0, 0], ["Pd", "1d", "1/3", "2/3", 0.5], ["Pd", "2g", 0, 0, 0.3322], ["Pd", "2h", "1/3", "2/3", 0.1633]], "relaxed_in": "r²SCAN", "starting_structure": "a calculated one from the Alexandria database"}, "ground_state": {"method": "r²SCAN", "program": "our DFT code", "energy_above_hull_meV_per_atom": 83, "magnetic_order": "ferromagnetic"}, "notes_on_the_results": {"notes": ["At Ir, a coarser mesh of k-points changes the quadrupole splitting by 0.21 mm/s.", "At Ir the calculation gives a contact hyperfine field of −29.3 T, counted as positive along the crystal's net spin moment.", "By Löwdin's projections, Ir's d orbitals hold 7.85 electrons, and dxy + dx²−y² − (dxz + dyz)/2 − dz² is −0.06, with z along the axis of Vzz. These counts move charge from anions to cations, so they compare only between sites with like neighbours, and to about 0.03 electron. A positive imbalance makes Vzz more positive, but uneven p orbitals, which aren't counted, often outweigh it."]}, "run_times": {"this_property": ["Our DFT code, r²SCAN single point with electric field gradients, 2 runs (6 atoms, spin-polarised, 800 eV cutoff): 81 s (2,645 k-points) and 4.1 min (5,400 k-points) on 16 vCPUs (Intel Xeon).", "Our DFT code, r²SCAN single point (6 atoms, 1,296 k-points, spin-polarised): 3.0 min on 4 vCPUs (Intel Xeon).", "Together these used 99 vCPU-minutes."]}}